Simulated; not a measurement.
{"formula": "Na2MgPb", "space_group": "P6_3/mmc", "property": "surface energy and work function", "of": {"face": "(1 0 -1 0)", "termination": "half a plane of Mg, with Na2Pb at 1.47 Å beneath it as cut"}, "method": {"name": "r²SCAN on a slab", "program": "dft", "known_error": "In our r²SCAN tests, work functions were 0.2 eV too low on average and up to 0.7 (37 faces of 16 crystals), and five elements' mean surface energies within 21% of measurement; compounds' are untested."}, "notes": ["The surface stress is rough: in our test on one face of a metal, it went from 0.8 to 1.9 N/m with the mesh and the thickness.", "The cut leaves half of one plane on each side, and a face that ends in a whole plane can have very different values.", "The cut breaks 15.5 Na–Mg (3.41 Å), 7.8 Na–Pb (3.41 Å), 3.9 Mg–Pb (2.94 Å) and 3.9 Na–Na (3.36 Å) bonds per nm², for the two new faces together.", "The slab is bare and stoichiometric. A learned potential (PET-OMat) chose its cut and starting positions, from which r²SCAN relaxed it. A reconstruction may have been missed, and no other thickness was tried.", "The values leave out spin–orbit coupling."], "caution": "The crystal's structure or ground state is in some doubt; see the notes after the results.", "structure": {"cell": {"a": 5.094, "c": 10.13}, "sites": [["Na", "4f", "1/3", "2/3", 0.5803], ["Mg", "2b", 0, 0, 0.25], ["Pb", "2c", "1/3", "2/3", 0.25]], "relaxed_in": "r²SCAN", "starting_structure": "a measured one from the Crystallography Open Database", "slab": {"atoms": 24, "thickness_A": 13.2, "surface_cell": {"a": 5.09, "b": 10.13, "gamma": 90.0}}}, "values": {"surface_energy_J_per_m2": 0.46, "work_function_eV": 2.89, "tensile_surface_stress_averaged_over_directions_N_per_m": 0.4, "outer_atoms_move_out_from_slab_middle_A": {"Mg": -0.31}}, "ground_state": {"method": "r²SCAN", "program": "dft", "energy_above_hull_meV_per_atom": 0, "magnetic_order": "none"}, "notes_on_the_results": {"notes": ["The remaining notes are on the crystal's structure and ground state.", "An estimate puts this formula's other structure higher. It rests on a stored DFT result in the DFT code's r²SCAN+rVV10, shifted by a fit to the scale of the DFT code's r²SCAN. Only the shift depends on a structure that a learned potential relaxed.", "The ground state's bands, in r²SCAN, touch or overlap only slightly, and that functional can close a real gap."]}, "run_times": {"this_property": ["The learned potential PET-OMat, first guess at the structure, which DFT may not use (8 atoms): 9 s on 4 vCPUs (AMD EPYC).", "The learned potential PET-OMat, screening and relaxations of candidate slabs, 3 runs (at most 112 atoms): from 46 s (1 face) to 4.7 min (13 faces) on 16 vCPUs (AMD EPYC), summing to 6.4 min.", "r²SCAN relaxation in a fixed cell, 3 runs (cell with vacuum): from 8 s (16 atoms, 64 k-points, 3 steps) to 47 s (24 atoms, 32 k-points, 5 steps) on 16 vCPUs (AMD EPYC), summing to 89 s.", "r²SCAN single point, 3 runs (cell with vacuum): from 10 s (16 atoms, 121 k-points) to 37 s (24 atoms, 55 k-points) on 16 vCPUs (AMD EPYC), summing to 74 s.", "r²SCAN single point, 3 runs (8 atoms): from 10 s (847 k-points) to 56 s (935 k-points) on 4 vCPUs (AMD EPYC), summing to 2.0 min.", "Together these used 2.6 vCPU-hours.", "These runs were for 3 cuts of its faces together."]}}